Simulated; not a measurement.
{"series": "Core levels after a step on bare TiN(100): a precursor of Zr dissociates at its bond to NMe₂", "what_changes": "the rest of the precursor", "about": "These values are gathered from the members' own records, and the series may have further members that aren't given here. A pair of members is compared in the methods that have both. The methods disagree on it if two put it in opposite orders, each by more than any stated margin, and it's otherwise too close to tell if one is within that margin. Signs are counted likewise. A percentage is null where the mean size is within the margin. Agreement between methods doesn't show that they're right.", "quantities": [{"quantity": "Zr 3d5/2 binding energy from the Fermi level, in eV", "methods_and_checks": ["Plane-wave PAW DFT in VASP 6.6.1, as the difference of total energies with and without a core hole, corrected on a surface for the hole's periodic images. Each functional takes the same structure, which r²SCAN+rVV10 in our DFT code relaxed, mostly from a learned potential's proposal. Each element's binding energies are tied to one measured line, so the functionals' agreement on their size shows little, and it's their changes between members that test them. The runs have a frozen core, and on our test molecules r²SCAN's 2p shifts of Al, Si, P and S were on average 6 to 7% larger than all-electron PySCF's, by up to 0.6 eV, and some metals' were off by as large a share or more. A small shift whose initial- and final-state parts nearly cancel can be off by a larger one. A member with unlike atoms of an element gives the sort that its note names. Unless the quantity names an element, that atom can be of another element from one member to the next, as the one that binds comes first. Outside metals each face has its own zero, its vacuum level, so a change of binding energy between faces includes that of their potentials, and spectra wouldn't show it as it stands. Members can differ in their site and coverage, and their own records have the known errors."], "members": [{"member": "Zr(NMe₂)₄", "note": "3d5/2 of Zr in C6H18N3Zr, bonded to 3 N, and to N of the surface; its own record has a doubt; its sort is unchecked against measurements", "r²SCAN": 180.06, "RPBE": 179.95, "PBEsol": 179.88}, {"member": "ZrCp(NMe₂)₃", "note": "3d5/2 of Zr in C9H17N2Zr, bonded to 2 N and 5 C, and to N of the surface; its own record has a doubt; its sort is unchecked against measurements", "r²SCAN": 180.04, "RPBE": 179.94, "PBEsol": 179.88}], "agreement": {"margin": 0.1, "all methods": {"on_each_member's_sign": {"agree": 2, "disagree": 0}, "on_each_pair's_order": {"agree": 0, "disagree": 0, "too_close_to_tell": 1}}, "RPBE against r²SCAN": {"on_each_member's_sign": {"agree": 2, "disagree": 0}, "on_each_pair's_order": {"agree": 0, "disagree": 0, "too_close_to_tell": 1}, "mean_difference": -0.105, "mean_absolute_difference_as_percent_of_the_mean_size": 0.1, "mean_absolute_difference_in_changes_between_members_as_percent_of_their_mean_size": null}, "PBEsol against r²SCAN": {"on_each_member's_sign": {"agree": 2, "disagree": 0}, "on_each_pair's_order": {"agree": 0, "disagree": 0, "too_close_to_tell": 1}, "mean_difference": -0.17, "mean_absolute_difference_as_percent_of_the_mean_size": 0.1, "mean_absolute_difference_in_changes_between_members_as_percent_of_their_mean_size": null}}}, {"quantity": "N 1s binding energy from the Fermi level, in eV", "methods_and_checks": ["Plane-wave PAW DFT in VASP 6.6.1, as the difference of total energies with and without a core hole, corrected on a surface for the hole's periodic images. Each functional takes the same structure, which r²SCAN+rVV10 in our DFT code relaxed, mostly from a learned potential's proposal. Each element's binding energies are tied to one measured line, so the functionals' agreement on their size shows little, and it's their changes between members that test them. The runs have a frozen core, and on our test molecules r²SCAN's 2p shifts of Al, Si, P and S were on average 6 to 7% larger than all-electron PySCF's, by up to 0.6 eV, and some metals' were off by as large a share or more. A small shift whose initial- and final-state parts nearly cancel can be off by a larger one. A member with unlike atoms of an element gives the sort that its note names. Unless the quantity names an element, that atom can be of another element from one member to the next, as the one that binds comes first. Outside metals each face has its own zero, its vacuum level, so a change of binding energy between faces includes that of their potentials, and spectra wouldn't show it as it stands. Members can differ in their site and coverage, and their own records have the known errors."], "members": [{"member": "Zr(NMe₂)₄", "note": "1s of N in C2H6N, bonded to 2 C, and to Ti of the surface; its own record has a doubt; its sort is unchecked against measurements. With a hole in every cell the work function is under 2 eV, so the species probably draws too many electrons.", "r²SCAN": 398.0, "RPBE": 397.94, "PBEsol": 398.06}, {"member": "ZrCp(NMe₂)₃", "note": "1s of N in C2H6N, bonded to 2 C, and to Ti of the surface; its own record has a doubt; its sort is unchecked against measurements. With a hole in every cell the work function is under 2 eV, so the species probably draws too many electrons.", "r²SCAN": 397.97, "RPBE": 397.91, "PBEsol": 398.03}], "agreement": {"margin": 0.1, "all methods": {"on_each_member's_sign": {"agree": 2, "disagree": 0}, "on_each_pair's_order": {"agree": 0, "disagree": 0, "too_close_to_tell": 1}}, "RPBE against r²SCAN": {"on_each_member's_sign": {"agree": 2, "disagree": 0}, "on_each_pair's_order": {"agree": 0, "disagree": 0, "too_close_to_tell": 1}, "mean_difference": -0.06, "mean_absolute_difference_as_percent_of_the_mean_size": 0.0, "mean_absolute_difference_in_changes_between_members_as_percent_of_their_mean_size": null}, "PBEsol against r²SCAN": {"on_each_member's_sign": {"agree": 2, "disagree": 0}, "on_each_pair's_order": {"agree": 0, "disagree": 0, "too_close_to_tell": 1}, "mean_difference": 0.06, "mean_absolute_difference_as_percent_of_the_mean_size": 0.0, "mean_absolute_difference_in_changes_between_members_as_percent_of_their_mean_size": null}}}, {"quantity": "C 1s binding energy from the Fermi level, in eV", "methods_and_checks": ["Plane-wave PAW DFT in VASP 6.6.1, as the difference of total energies with and without a core hole, corrected on a surface for the hole's periodic images. Each functional takes the same structure, which r²SCAN+rVV10 in our DFT code relaxed, mostly from a learned potential's proposal. Each element's binding energies are tied to one measured line, so the functionals' agreement on their size shows little, and it's their changes between members that test them. The runs have a frozen core, and on our test molecules r²SCAN's 2p shifts of Al, Si, P and S were on average 6 to 7% larger than all-electron PySCF's, by up to 0.6 eV, and some metals' were off by as large a share or more. A small shift whose initial- and final-state parts nearly cancel can be off by a larger one. A member with unlike atoms of an element gives the sort that its note names. Unless the quantity names an element, that atom can be of another element from one member to the next, as the one that binds comes first. Outside metals each face has its own zero, its vacuum level, so a change of binding energy between faces includes that of their potentials, and spectra wouldn't show it as it stands. Members can differ in their site and coverage, and their own records have the known errors."], "members": [{"member": "Zr(NMe₂)₄", "note": "1s of C in C6H18N3Zr, bonded to 3 H and N; its own record has a doubt; its sort is unchecked against measurements. With a hole in every cell the work function is under 2 eV, so the species probably draws too many electrons.", "r²SCAN": 286.61, "RPBE": 286.48, "PBEsol": 286.4}, {"member": "ZrCp(NMe₂)₃", "note": "1s of C in C9H17N2Zr, bonded to 3 H and N; its own record has a doubt; its sort is unchecked against measurements. With a hole in every cell the work function is under 2 eV, so the species probably draws too many electrons.", "r²SCAN": 286.47, "RPBE": 286.36, "PBEsol": 286.27}], "agreement": {"margin": 0.1, "all methods": {"on_each_member's_sign": {"agree": 2, "disagree": 0}, "on_each_pair's_order": {"agree": 1, "disagree": 0}}, "RPBE against r²SCAN": {"on_each_member's_sign": {"agree": 2, "disagree": 0}, "on_each_pair's_order": {"agree": 1, "disagree": 0}, "mean_difference": -0.12, "mean_absolute_difference_as_percent_of_the_mean_size": 0.0, "mean_absolute_difference_in_changes_between_members_as_percent_of_their_mean_size": 14.3}, "PBEsol against r²SCAN": {"on_each_member's_sign": {"agree": 2, "disagree": 0}, "on_each_pair's_order": {"agree": 1, "disagree": 0}, "mean_difference": -0.205, "mean_absolute_difference_as_percent_of_the_mean_size": 0.1, "mean_absolute_difference_in_changes_between_members_as_percent_of_their_mean_size": 7.1}}}, {"quantity": "shift from the substrate's own line, of a surface atom that the species has changed, in eV", "methods_and_checks": ["Plane-wave PAW DFT in VASP 6.6.1, as the difference of total energies with and without a core hole, corrected on a surface for the hole's periodic images. Each functional takes the same structure, which r²SCAN+rVV10 in our DFT code relaxed, mostly from a learned potential's proposal. Each element's binding energies are tied to one measured line, so the functionals' agreement on their size shows little, and it's their changes between members that test them. The runs have a frozen core, and on our test molecules r²SCAN's 2p shifts of Al, Si, P and S were on average 6 to 7% larger than all-electron PySCF's, by up to 0.6 eV, and some metals' were off by as large a share or more. A small shift whose initial- and final-state parts nearly cancel can be off by a larger one. A member with unlike atoms of an element gives the sort that its note names. Unless the quantity names an element, that atom can be of another element from one member to the next, as the one that binds comes first. Outside metals each face has its own zero, its vacuum level, so a change of binding energy between faces includes that of their potentials, and spectra wouldn't show it as it stands. Members can differ in their site and coverage, and their own records have the known errors."], "members": [{"member": "Zr(NMe₂)₄", "note": "2p3/2 of surface Ti bonded to 5 N, and to N of the species; the mean of 2 at -0.01 and 1 at 0.51 in r²SCAN; its own record has a doubt; its sort is unchecked against measurements", "r²SCAN": 0.17, "RPBE": 0.12, "PBEsol": 0.11}, {"member": "ZrCp(NMe₂)₃", "note": "2p3/2 of surface Ti bonded to 5 N, and to N of the species; its own record has a doubt; its sort is unchecked against measurements", "r²SCAN": 0.11, "RPBE": 0.07, "PBEsol": 0.07}], "agreement": {"margin": 0.1, "all methods": {"on_each_member's_sign": {"agree": 1, "disagree": 0, "too_close_to_tell": 1}, "on_each_pair's_order": {"agree": 0, "disagree": 0, "too_close_to_tell": 1}}, "RPBE against r²SCAN": {"on_each_member's_sign": {"agree": 1, "disagree": 0, "too_close_to_tell": 1}, "on_each_pair's_order": {"agree": 0, "disagree": 0, "too_close_to_tell": 1}, "mean_difference": -0.045, "mean_absolute_difference_as_percent_of_the_mean_size": 32.1, "mean_absolute_difference_in_changes_between_members_as_percent_of_their_mean_size": null}, "PBEsol against r²SCAN": {"on_each_member's_sign": {"agree": 1, "disagree": 0, "too_close_to_tell": 1}, "on_each_pair's_order": {"agree": 0, "disagree": 0, "too_close_to_tell": 1}, "mean_difference": -0.05, "mean_absolute_difference_as_percent_of_the_mean_size": 35.7, "mean_absolute_difference_in_changes_between_members_as_percent_of_their_mean_size": null}}}]}